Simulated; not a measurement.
{"property": "hyperfine couplings of a paramagnetic defect, as ESR and ENDOR would see them", "host": "rock-salt MgO", "formula": "MgO", "defect": "C on a site of O", "symbol": "C_O", "charge": -1, "spin_S": "1/2", "method": "Every coupling is calculated by DFT, and not measured, in the plane-wave PAW program VASP 6.6.1 (a patched build), with the tensors as in Szász, Hornos, Marsman and Gali (Phys. Rev. B 88, 075202). Each is under its method's name: the screened hybrid HSE06; DD-PBE0, an unscreened hybrid with a share of 1/ε∞ = 0.333 of exact exchange (with ε∞ from r²SCAN in our DFT code); the meta-GGA r²SCAN; or the GGA PBEsol. With less exact exchange a trapped carrier tends to spread further. The cell has 160 sites, on r²SCAN's lattice from our DFT code, with the Γ point alone, a cutoff of 405 eV and the PAW files C, Mg_pv and O. The starting structure and the spin came from an earlier search over sites, shapes and spins, in r²SCAN and HSE06 in our DFT code. HSE06 relaxed it at that spin, aiming at forces under 0.05 eV/Å. Each method was then made self-consistent at that one structure and spin, from HSE06's orbitals. The contact term includes VASP's perturbative term for the core's polarisation at C and O, which VASP finds with a GGA's potential in every method. It leaves out the frozen core's polarisation at Mg. The calculation is scalar-relativistic, with no spin–orbit coupling, and so has no g shift and no orbital term. It has no vibrations either. Nuclear spins, moments and abundances are from EasySpin's table, after Stone (IAEA INDC(NDS)-0658 and 0650).", "lab_check": "For nuclei other than transition-metal guests' own, the method passed its check against 73 measured couplings of 45 centres: HSE06's median error in a coupling's size was 7%, with 65 within 30%. DD-PBE0's was 7%, r²SCAN's 10% and PBEsol's 19%. HSE06's median error in 16 measured quadrupole couplings' sizes was 8%, and 58 of 71 centres had the point group of their source's model. Signs weren't checked, and many of the measured values were read from abstracts or from others' tables. Another 8 measured centres have no finished calculation.", "known_error": "In tests in HSE06 on a few centres, the largest coupling of the atom with the most spin changed by up to 7% in a cell twice as large (5 centres, in SiC, AlN, Si₃N₄ and HfO₂), by up to 3% with a higher cutoff and finer grids (9 centres), and by under 1% when relaxed further (10). In the first two of those tests, weaker couplings changed by up to 11% and 6%. All of those were at the Γ point. For five more centres in smaller cells of InGaZnO₄, In₂O₃ and ZnO, three of them at a mean-value point, the higher cutoff and finer grids changed none by over 4%. In narrower gaps the spin reaches further, and the errors are larger: for Se⁺ in Si, in PBEsol, 512 sites on a mesh changed the nearest Si's coupling by about 20%, and a weaker one by over a factor of two. Each PAW file was tested on a few small radicals or free ions, against all-electron X2C in PySCF in the same functional, with the coupling's operator by our own code. Each isotope below has VASP's error in a for the worst test with s-like spin, and for the worst with pure p or d spin, whose a comes from polarisation alone, where there was such a test. Those errors are percentages of the all-electron HSE06 value, and a positive one lies on the side away from zero. With p or d spin, much of r²SCAN's and PBEsol's difference from HSE06 in a is this error in the core's treatment, so b and the atoms' spins compare the functionals more fairly. The field gradients weren't tested in that way. Quadrupole couplings of B, Zn, Ga, Ge and In may be somewhat off. Searching 47 defects again, with three times the random moves, found a state that was over 0.1 eV lower at 5 of their 154 stable charges (3%), all in oxides.", "definitions": "Couplings are for H = S·A·I, with the state's whole spin S, and include the sign of the isotope's magnetic moment. The isotropic part a is the contact term. The axial part b is half of the dipolar principal value of largest size, so an axial tensor has a + 2b along its axis and a − b across it. At g = 2, 28.0 MHz splits a line by 1 mT. Vzz is the electric field gradient's principal value of largest size, and η is |Vxx − Vyy|/|Vzz|. In the methods other than HSE06, b and Vzz are from the principal values whose axes lie nearest to HSE06's. An atom's spin is the net spin, in electrons, of all the space that is nearer to it than to any other atom, so a vacancy's is shared among its neighbours. The parts by angular momentum are those within its PAW sphere, which misses much of a diffuse orbital and can take in some of a neighbour's. Places are in Å from the defect's middle. They and the axes are in the Cartesian frame of the primitive cell below. A small v is a vacancy.", "structure_in_HSE06": {"in_words": "One C lies on a 6-fold site of O, with 6 Mg at 2.11 Å.", "atoms_as_element_x_y_z_spin": ["C 0.00 0.00 0.00 0.70", "Mg -0.03 -2.11 -0.03 0.03", "Mg 0.03 2.11 0.03 0.03", "Mg -0.03 0.03 2.11 0.03", "Mg 0.03 -0.03 -2.11 0.03", "Mg -2.11 -0.03 0.03 0.03", "Mg 2.11 0.03 -0.03 0.03"]}, "spin_on_all_atoms_by_element": {"HSE06": {"C": 0.7, "Mg": 0.17, "O": 0.13}, "DD-PBE0": {"C": 0.7, "Mg": 0.17, "O": 0.12}, "r²SCAN": {"C": 0.7, "Mg": 0.16, "O": 0.14}, "PBEsol": {"C": 0.67, "Mg": 0.17, "O": 0.16}}, "isotopes": {"¹³C": {"I": "1/2", "γ/2π_MHz/T": 10.708, "natural_abundance_percent": 1.07, "tests_on_radicals": {"with s-like spin": {"all_electron_a_in_HSE06_MHz": 288, "VASP's_error_percent": {"HSE06": 1, "r²SCAN": 9, "PBEsol": 5}}, "with pure p spin": {"all_electron_a_in_HSE06_MHz": 83.2, "VASP's_error_percent": {"HSE06": 5, "r²SCAN": 40, "PBEsol": 19}}, "VASP's_error_in_b_in_HSE06_percent": 3}}, "¹⁷O": {"I": "5/2", "γ/2π_MHz/T": -5.774, "Q_barn": -0.0256, "natural_abundance_percent": 0.038, "tests_on_radicals": {"with s-like spin": {"all_electron_a_in_HSE06_MHz": -275, "VASP's_error_percent": {"HSE06": 3, "r²SCAN": 15, "PBEsol": 6}}, "with pure p spin": {"all_electron_a_in_HSE06_MHz": -58.8, "VASP's_error_percent": {"HSE06": 5, "r²SCAN": 69, "PBEsol": 19}}, "VASP's_error_in_b_in_HSE06_percent": 2}}, "²⁵Mg": {"I": "5/2", "γ/2π_MHz/T": -2.608, "Q_barn": 0.199, "natural_abundance_percent": 10.0, "tests_on_radicals": {"with s-like spin": {"all_electron_a_in_HSE06_MHz": -177, "VASP's_error_percent": {"HSE06": 0, "r²SCAN": -6, "PBEsol": 0}}, "VASP's_error_in_b_in_HSE06_percent": 1}}}, "about_the_shells": "No symmetry was imposed on the runs. The approximate point group has those of the crystal's operations that keep the nearby atoms within 0.07 Å (0.2 Å in a flexible network, if its bonds match), and the main spins and their couplings within 15%, in HSE06 or on a mesh if one was run. Spins and tensors are averaged over it, since the supercell and its k-point often have less symmetry than the defect. Where they split like nuclei by more than that, the group found is too low. A shell is the nuclei of one element that lie about as far from the defect's middle and whose principal values match within about 5% of the largest, by symmetry or by chance. Its values are their mean, and its place, neighbours and axis are those of one of them. Only the defect's own atoms, those with the most spin and the most strongly coupled are given, and none that lies nearly as close to the defect's image in the next cell. The values are for one frozen structure, whose spin can be gathered on fewer atoms than ESR finds. A real centre that hops or tunnels between like distortions shows their average, and one on another of the host's sites may differ.", "approximate_point_group": "D3d", "shells": [{"nucleus": "¹³C", "count": 1, "role": "the defect's own and the one with the most spin in HSE06", "place_Å": "0.00 0.00 0.00", "neighbours": "6 Mg at 2.11 Å", "spin_on_each_atom": {"HSE06": 0.697, "DD-PBE0": 0.704, "r²SCAN": 0.702, "PBEsol": 0.667}, "spin_in_its_sphere_in_HSE06": {"s": 0.014, "p": 0.348}, "isotropic_a_MHz": {"HSE06": 13.4, "r²SCAN": 63.0}, "core's_part_of_a_in_HSE06_MHz": -68.6, "axial_b_MHz": {"HSE06": 61.1, "DD-PBE0": 61.2, "r²SCAN": 62.4, "PBEsol": 57.9}, "principal_values_in_HSE06_MHz": [136, -47.7, -47.7], "axis_of_b_in_HSE06": "0.58 -0.58 0.58"}, {"nucleus": "¹⁷O", "count": 6, "place_Å": "-0.01 -2.13 2.13", "from_the_nearest_atom_with_the_most_spin_Å": 3.02, "neighbours": "6 Mg at 2.07 to 2.17 Å", "spin_on_each_atom": {"HSE06": 0.022, "DD-PBE0": 0.021, "r²SCAN": 0.024, "PBEsol": 0.027}, "spin_in_its_sphere_in_HSE06": {"s": 0.002, "p": 0.017}, "isotropic_a_MHz": {"HSE06": -13.4, "DD-PBE0": -13.7, "r²SCAN": -14.7, "PBEsol": -11.9}, "core's_part_of_a_in_HSE06_MHz": 2.79, "axial_b_MHz": {"HSE06": -3.78, "DD-PBE0": -3.66, "r²SCAN": -4.12, "PBEsol": -4.36}, "principal_values_in_HSE06_MHz": [-20.9, -9.62, -9.57], "axis_of_b_in_HSE06": "0.10 0.70 -0.70", "quadrupole_coupling_eQVzz/h_MHz": {"HSE06": 0.28, "DD-PBE0": 0.3, "r²SCAN": 0.27, "PBEsol": 0.2}, "η_in_HSE06": 0.04}, {"nucleus": "²⁵Mg", "count": 6, "place_Å": "-2.11 -0.03 0.03", "from_the_nearest_atom_with_the_most_spin_Å": 2.11, "neighbours": "5 O at 2.10 to 2.17 Å and 1 C at 2.11 Å", "spin_on_each_atom": {"HSE06": 0.029, "DD-PBE0": 0.029, "r²SCAN": 0.026, "PBEsol": 0.027}, "spin_in_its_sphere_in_HSE06": {"s": 0.004, "p": 0.005, "d": 0.003}, "isotropic_a_MHz": {"HSE06": -7.75, "DD-PBE0": -7.9, "r²SCAN": -6.83, "PBEsol": -7.06}, "axial_b_MHz": {"HSE06": -1.35, "DD-PBE0": -1.36, "r²SCAN": -1.37, "PBEsol": -1.25}, "principal_values_in_HSE06_MHz": [-10.5, -6.43, -6.35], "axis_of_b_in_HSE06": "0.95 0.23 -0.23", "quadrupole_coupling_eQVzz/h_MHz": {"HSE06": -11.2, "DD-PBE0": -11.2, "r²SCAN": -11.5, "PBEsol": -10.5}, "η_in_HSE06": 0.1}, {"nucleus": "¹⁷O", "count": 6, "place_Å": "2.17 0.00 -2.17", "from_the_nearest_atom_with_the_most_spin_Å": 3.07, "neighbours": "6 Mg at 2.04 to 2.14 Å", "spin_on_each_atom": {"HSE06": -0.002, "DD-PBE0": -0.002, "r²SCAN": -0.002, "PBEsol": -0.002}, "spin_in_its_sphere_in_HSE06": {"p": -0.001}, "isotropic_a_MHz": {"HSE06": 2.91, "DD-PBE0": 2.99, "r²SCAN": 3.33, "PBEsol": 3.13}, "core's_part_of_a_in_HSE06_MHz": -0.13, "axial_b_MHz": {"HSE06": 0.07, "DD-PBE0": 0.07, "r²SCAN": 0.05, "PBEsol": 0.08}, "principal_values_in_HSE06_MHz": [3.06, 2.87, 2.81], "axis_of_b_in_HSE06": "0.42 0.80 0.42", "quadrupole_coupling_eQVzz/h_MHz": {"HSE06": 0.86, "DD-PBE0": 0.87, "r²SCAN": 0.88, "PBEsol": 0.85}, "η_in_HSE06": 0.25}, {"nucleus": "¹⁷O", "count": 6, "place_Å": "-4.21 4.21 0.00", "from_the_nearest_atom_with_the_most_spin_Å": 5.95, "neighbours": "6 Mg at 2.10 to 2.11 Å", "spin_on_each_atom": {"HSE06": 0.001, "DD-PBE0": 0.001, "r²SCAN": 0.001, "PBEsol": 0.001}, "spin_in_its_sphere_in_HSE06": {"p": 0.001}, "isotropic_a_MHz": {"HSE06": -0.39, "DD-PBE0": -0.37, "r²SCAN": -0.53, "PBEsol": -0.51}, "core's_part_of_a_in_HSE06_MHz": 0.1, "axial_b_MHz": {"HSE06": -0.18, "DD-PBE0": -0.16, "r²SCAN": -0.21, "PBEsol": -0.25}, "principal_values_in_HSE06_MHz": [-0.75, -0.23, -0.2], "axis_of_b_in_HSE06": "-0.71 0.71 0.04", "quadrupole_coupling_eQVzz/h_MHz": {"HSE06": 0.1, "DD-PBE0": 0.1, "r²SCAN": 0.1, "PBEsol": 0.09}}], "agreement_between_methods": {"about": "Each is against HSE06. The overlap is 1 − Σ|s − s′|/Σ(|s| + |s′|) over all atoms, and is 1 where their spins are the same. The counts and the mean are over the shells above that have a principal value of 5 MHz or more in HSE06, and the mean is of the changes' sizes, in the principal value whose axis lies nearest to that of HSE06's largest.", "DD-PBE0": {"overlap_of_the_atoms'_spins": 0.99, "shells_with_the_same_sign_of_a": "3 of 3", "same_strongest_shell": true, "mean_change_in_the_largest_principal_value_percent": 1}, "r²SCAN": {"overlap_of_the_atoms'_spins": 0.98, "shells_with_the_same_sign_of_a": "3 of 3", "same_strongest_shell": true, "mean_change_in_the_largest_principal_value_percent": 19}, "PBEsol": {"overlap_of_the_atoms'_spins": 0.96, "shells_with_the_same_sign_of_a": "3 of 3", "same_strongest_shell": true, "mean_change_in_the_largest_principal_value_percent": 4}}, "host_crystal": {"space_group": "Fm-3m", "primitive_cell_Å": ["2.1019 -2.1019 0.0000", "-2.1019 0.0000 -2.1019", "2.1019 2.1019 0.0000"], "supercell_matrix": [[1, 4, 5], [-1, -2, 3], [3, -2, -1]], "nearest_image_Å": 12.6}, "run_times": ["a rough start in PBEsol or PBEsol+U, an HSE06 relaxation, and the couplings in HSE06 and then in the three other methods, in VASP (160 atoms): 2,567 s on 16 vCPUs (Intel Xeon)."]}